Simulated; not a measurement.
{"formula": "NH4WCl6", "space_group": "C2/c", "property": "band gap", "method": {"name": "HSE06, without phonons or spin–orbit coupling", "program": "dft", "known_error": "In our one test on a magnet of a 4d or 5d metal HSE06's gap was about 2 eV wider than the measured one, and in 44 magnetic insulators of 3d metals it missed by 0.7 eV on average."}, "notes": ["HSE06's band edges were sought on its k-mesh, at points where the ground state's bands lie at or near their edges, and where its own levels pointed to a narrower gap. So a place that symmetry doesn't fix is usually taken from those bands, and is only rough.", "Spin–orbit coupling, which is left out, may change this gap.", "An atomic sphere holds only a third to three quarters of a 4d or 5d ion's spin.", "Coordinates of k are in the reciprocal axes of the conventional cell.", "The remaining notes are on the crystal's structure and ground state.", "The magnetic orders were compared without spin–orbit coupling, which is strong on W, and can change which is lowest.", "r²SCAN+U+rVV10 can choose the wrong magnetic order, or give one to a crystal that really has none.", "A U can give moments to a compound with one d electron that really has none, as it does the metal SrVO₃, and VO₂, whose ions really pair."], "caution": "The crystal's structure or ground state is in some doubt; see the notes after the results.", "structure": {"cell": {"a": 11.638, "b": 6.186, "c": 11.819, "beta": 100.68}, "sites": [["N", "4e", 0, 0.1052, 0.25], ["H", "8f", 0.0309, -0.0101, 0.8199], ["H", "8f", 0.0669, 0.2002, 0.2315], ["W", "4c", 0.25, 0.25, 0], ["Cl", "8f", 0.0795, 0.3985, 0.8963], ["Cl", "8f", 0.147, 0.0618, 0.5336], ["Cl", "8f", 0.2099, 0.4081, 0.17]], "relaxed_in": "r²SCAN+U+rVV10 (U = 3 eV on W)", "starting_structure": "a measured one from the Crystallography Open Database"}, "values": {"band_gap_eV": 1.35, "gap_type": "indirect, but nearly direct", "valence_top_at": "near k = (0.43, 0.2, −0.5)", "conduction_bottom_at": "zone-boundary point k = (0.5, 0.5, −0.5)", "least_direct_gap_eV": 1.36, "least_direct_gap_at": "near k = (0.31, 0.24, −0.37)", "band_gap_with_spin_orbit_eV": null, "sizes_of_the_largest_moments_within_atomic_spheres_μB": {"W": 0.6}}, "ground_state": {"method": "r²SCAN+U+rVV10", "program": "dft", "energy_above_hull_meV_per_atom": 0, "band_gap_eV": 1.37, "band_gap_with_spin_orbit_eV": 1.31, "magnetic_order": "antiferromagnetic", "kind_of_order_is_decided_in_this_method": false}, "notes_on_the_results": {"notes": ["HSE06 with spin–orbit coupling isn't set up here for magnets. The change that the coupling makes in r²SCAN+U+rVV10 would leave a gap of 1.30 eV, but what it does to this partly filled shell there needn't hold in HSE06.", "The remaining notes are on the crystal's structure and ground state.", "The magnetic order is undecided, since the lowest states are too close to rank with confidence.", "The gap depends on the order: in r²SCAN+U+rVV10 and on the same k-points, another state, with a net moment of 1.0 μB per formula unit, has a gap that is 0.14 eV narrower.", "The gap in r²SCAN+U+rVV10 may be too narrow, but a U on Mo or W can also open a gap in a crystal that is really a metal."]}, "run_times": {"this_property": ["HSE06 single point with band energies, 2 runs (24 atoms, 24 k-points, spin-polarised): 83 s (bands at 7 k-points) and 92 s (bands at 9 k-points) on 16 vCPUs (AMD EPYC).", "PBEsol+U single point, 2 runs (24 atoms, 9 k-points, spin-polarised): 10 to 15 s each on 4 vCPUs (AMD EPYC).", "PBEsol+U search for the lowest filling of the orbitals (24 atoms, 9 k-points, spin-polarised, light settings): 50 s on 4 vCPUs (AMD EPYC).", "Together these used 52 vCPU-minutes."]}}